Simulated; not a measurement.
{"formula": "K2Pt3US6", "space_group": "Fmmm", "property": "magnetic ground state among collinear orders", "method": {"name": "r²SCAN", "program": "dft", "known_error": "On compounds of Ce, Yb and the actinides in our tests, it told rightly whether a magnet has a net moment or is an antiferromagnet in 29 of 41, and gave moments to 30 of 43 that have no magnetic order. Its competing phases and elements may have used any of our builds. Put on one zero, their energies agreed within 0.13 meV per atom in nine of ten, but about one magnetic run in fifty ended in another state."}, "notes": ["The moments are spins alone, and a site's is that within a sphere whose radius is about 0.4 of its atom's shortest bond.", "The values with spin–orbit coupling rest on a further run, with no atom moved and the spins started along c. All the others leave it out. A small change in an actinide's spin doesn't show that the coupling matters little.", "A partly filled 5f shell has several states in r²SCAN, and a calculation can end in one that is up to 0.1 eV per atom above the lowest, with another gap and another ranking of the magnetic orders.", "The moments on uranium are the spins alone, without the orbital moment, which opposes the spin and is usually as large or larger. The real moments on uranium, and their order, may be quite different, or they may vanish.", "r²SCAN puts the filled 5f levels of uranium too high and the empty ones too low, so the real gap may be much wider than r²SCAN's."], "caution": "Some of these results are doubtful; see the notes after them.", "values": {"magnetic_order": "ferromagnetic", "kind_of_order_is_decided_in_this_method": false, "net_moment_μB_per_formula_unit": 2.0, "magnetisation_T": 0.08, "site_moments_μB": {"U": 1.84}, "with_spin_orbit": {"sizes_of_spin_moments_μB": {"U": 1.72}, "net_spin_moment_μB_per_formula_unit": 1.89}, "without_it_on_the_same_k_points": {"sizes_of_spin_moments_μB": {"U": 1.84}, "net_spin_moment_μB_per_formula_unit": 2.0}, "list_of_orders": [{"order": "spins opposed in 1/3 of the U–U pairs at 5.64 Å and all at 7.61 Å", "energy_meV_per_magnetic_atom": 0.0}, {"order": "parallel spins", "energy_meV_per_magnetic_atom": 0}, {"order": "spins opposed in none of the U–U pairs at 5.64 Å and all at 7.61 Å", "energy_meV_per_magnetic_atom": 0.0}, {"order": "spins opposed in 1/3 of the U–U pairs at 5.64 Å and none at 7.61 Å", "energy_meV_per_magnetic_atom": 0.0}, {"order": "spins opposed in all of the U–U pairs at 5.64 Å and none at 7.61 Å", "energy_meV_per_magnetic_atom": 0.9}]}, "structure": {"cell": {"a": 9.792, "b": 14.142, "c": 16.892}, "sites": [["K", "8f", 0.25, 0.25, 0.25], ["K", "8h", 0, 0.1823, 0], ["Pt", "8g", 0.3266, 0, 0], ["Pt", "16n", 0.163, 0, 0.1608], ["U", "8i", 0, 0, 0.3329], ["S", "16m", 0, 0.1138, 0.1997], ["S", "32p", 0.1945, 0.1139, 0.3994]], "relaxed_in": "r²SCAN", "starting_structure": "a guess, made by putting other elements into another crystal's structure, and relaxing or resizing it with learned potentials"}, "ground_state": {"method": "r²SCAN", "program": "dft", "energy_above_hull_meV_per_atom": 6}, "notes_on_the_results": {"notes": ["By their coarse meshes of k-points, the list's energies can be several meV off.", "The lowest orders that were compared lie within 1 meV per magnetic atom of each other, so in this method the crystal would order only below about 10 K, if at all, unless other pairs of spins couple more strongly.", "The magnetic order is undecided, since the lowest states are too close to rank with confidence. One of them has opposed spins and no net moment, and the values are for another.", "This is the lowest state found from 11 collinear starts. The list's distances and energies, per U, are from rougher runs with fewer k-points, on the structure relaxed from parallel spins. With the full k-points, and relaxed only where that promised a gain, the best other state lies within 0.1 meV per U of it. The gap depends on the order: in r²SCAN and on the same k-points, another state, with opposed spins and no net moment, has a gap that is 0.20 eV wider. In the rougher runs, an opposed order at +0.9 meV per U has a gap in r²SCAN that is 0.28 eV wider than parallel spins'. The list leaves out further states, from +0.5 up."]}}